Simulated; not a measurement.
{"property": "capture of carriers at a defect's level", "host": "α-Al₂O₃", "formula": "Al2O3", "space_group": "R-3c", "defect": "C on a site of Al next to Ga on a site of Al", "symbol": "C_Al–Ga_Al", "level": "(0/-1)", "method": "Every value is calculated by DFT, and not measured, in our plane-wave PAW DFT code. Each is under its method's name: the screened hybrid HSE06; DD-r²SCAN, which is r²SCAN with a share of 1/ε∞ = 0.322 of unscreened exact exchange; the middle-range hybrid HISS; or plain r²SCAN, whose gap is too narrow. The cell has 190 sites, on r²SCAN's lattice, with one mean-value k-point and smooth cutoffs centred on 510 eV (HSE06 and HISS) and 540 eV (DD-r²SCAN and r²SCAN). Each charge's start came from a search of many sites, shapes and spins in r²SCAN and HSE06, on an earlier build. HSE06 relaxed those starts. To find two states that a downhill path joins, one charge's structure is then given the other charge and relaxed. Each method relaxed both states at those spins, and followed each along the line through the minima, with closed shells kept unpolarised. Lower electronic states were searched for at both minima's structures, and not at the other points. The points take a looser SCF tolerance than the default, which moved a test's energy by under 0.2 meV. Where the carrier leaves its orbital on the defect, the difference of the two curves is extended as a straight line. Levels have Kumagai and Oba's correction (Phys. Rev. B 89, 195205), and count from that method's own band edges. The ions beyond the cell are added, as a second vibration that a point charge displaces, to the relaxation energies, Huang–Rhys factors, light, barriers and cross-sections. Cross-sections follow Alkauskas, Yan and Van de Walle (Phys. Rev. B 90, 075202), on each method's anharmonic curves. All take HSE06's electron–phonon coupling with the bands within 26 meV of the edge, uncorrected for the cell's charge, and a point charge's Sommerfeld factor at HSE06's harmonic mean mass. That analysis is by our own code. There is no spin–orbit coupling, dispersion term, vibrational entropy or narrowing of the gap by vibrations.", "lab_check": {"result": "This kind missed most of the marks that were set before it was compared with measurements. Only its levels passed. The figures are HSE06's, mostly for Si, Ge and GaN, and no gate oxide or silicon nitride was checked.", "levels": "Passed in HSE06 and DD-r²SCAN, and missed in the other two. 55 of 57 were found, and missed by 0.13 eV on average (10% of the gap), and by up to 0.67. DD-r²SCAN's missed by 0.13, HISS's by 0.18 and r²SCAN's by 0.28. Differences within a host missed by 0.14 eV, which is 90% of their mean size, though those over 0.2 eV had the right sign in 93% of pairs. The only three in oxides (Ga₂O₃ and ZnO) were all about 0.4 eV too shallow (34 to 71% of their depth). HSE06's gaps of GaN and AlN are 8% too narrow, and the other hybrids' 5 to 16% too wide. Oxides' gaps may be further off.", "relaxation_energies": "Missed. 20 were too large by 0.17 eV on average (53% of the measured mean), as an offset and not a factor, and the other hybrids' were larger still. In GaN about 0.07 eV of that comes from how the measured ones are defined. Changes within a host were good to 28%, and those over 0.1 eV had the right sign in 96% of pairs. Ten phonon energies were 37% too low, largely as they leave out the ions beyond the cell.", "light": "Missed. All 16 energies were too low, by 0.45 eV on average (17%; DD-r²SCAN's missed by 12% and HISS's by 11%) and by up to 1.3 in ZnO, though changes over 0.2 eV within a host all had the right sign. Ten widths in GaN were within 11% on average, but their order was unreliable.", "cross_sections": "Missed badly. 30 of 44 got a value. The 16 that release under three times their relaxation energy were off by a median factor of 10, and by up to 10⁵. The other 14 were off by a median factor of about 6,000, and by up to 10¹⁰ or more, nearly all too low, as were all 7 at attractive centres.", "barriers": "Missed. The cross-sections' own had a value for only 11, which missed by 0.02 eV on average, or as much as their size. Of the 16 classical barriers on the curves, 8 were under 0.1 eV, and the rest were 0.12 to 2.3 eV. So a high barrier or a small cross-section here doesn't show that the real capture is slow."}, "known_error": "A random sample, of 69 levels of 25 defects, was repeated in HSE06 in a cell about twice as large, at one k-point. In gaps over 2 eV the levels moved by 0.3% of the gap on average, the relaxation energies by 1.5% of their mean and the barriers by 5% of theirs. In narrower gaps those were 1.3%, 7% and 27%, the last mostly in a few cases. Cross-sections typically moved under twofold, but at worst by over 10⁵ (in Ge). By the later, fuller set of those repeats, about one in nine distances between the minima, and one in seven Huang–Rhys factors, moved by 10% or more. Searching 26 crossings in all coordinates changed their barriers by about 20% of their mean, and lowered 5 by over 0.1 eV. In a small cell, VASP's HSE06 repeated 172 sums of the two relaxation energies to 0.3% of their mean in the wider gaps, and to 0.5% in the narrower. In one more it ended in another electronic state, and was 55% higher. A barrier that rests on an extended curve is rough. Searching 61 defects again, with three times the random moves, found a lower state at 7 of their 183 stable charges (4%).", "definitions": "Q is the mass-weighted distance along the straight line from the higher charge's minimum (x = 0) to the lower's (x = 1). A charge's relaxation energy is its energy at the other's structure above its own minimum. Its phonon energy is from the cell's curvature along Q about that minimum, and its Huang–Rhys factor counts the phonons in its relaxation. A barrier on the curves is the least classical energy at which the two states meet, with the carrier at its band's edge. Tunnelling or a crossing off the line can make a real activation energy far lower, and a repulsive centre's field adds to it. Marcus's is (released − λ)²/4λ, for the mean relaxation energy λ, where the two are within twofold. A capture is inverted if it releases more than the final charge's relaxation energy. Light's energies are vertical ones, between the level and that band's edge. They're given where they lie in the gap and both charges keep the carrier on the defect, and don't show that it glows. A width is at half height, for a Gaussian. It takes one vibration along the line for all those in the cell, and so is narrower than they would give wherever soft and stiff ones both take part. A cross-section is for direct capture by many phonons alone, into one final structure, and is the coefficient over √(3kT/m), with the density-of-states mass. It leaves out capture through excited or hydrogen-like states, other vibrations, Auger capture and light, so a real one can be far larger. The carrier is taken to be in its band, though many oxides trap holes by themselves. A host's atom between the sites, with an empty site beside it, has sometimes just swung aside by about 1 Å, with its bonds whole. A small v is a vacancy.", "notes_with_values_in_HSE06_unless_they_name_another_method": ["Some of these results are doubtful; see the notes after them."], "band_gap_eV": {"HSE06": 8.11, "DD-r²SCAN": 10.15, "HISS": 9.45, "r²SCAN": 7.15}, "level_above_valence_band_eV": {"HSE06": 5.01, "DD-r²SCAN": 6.25, "HISS": 5.78, "r²SCAN": 4.24}, "distance_between_the_minima_u½Å": {"HSE06": 2.53, "DD-r²SCAN": 2.59, "HISS": 2.62, "r²SCAN": 2.52}, "longest_move_of_an_atom_Å": {"HSE06": 0.33, "DD-r²SCAN": 0.35, "HISS": 0.35, "r²SCAN": 0.33}, "part_of_each_relaxation_energy_from_ions_beyond_the_cell_eV": 0.39, "states": [{"charge": 0, "net_spin_μB": 1, "structure_in_HSE06": "One C lies between the sites, with 3 O at 1.38 to 1.39 Å. One Ga lies on a 6-fold site of Al, with 6 O at 1.80 to 2.23 Å. A 6-fold site of Al is empty, 1.14 Å from the C and 2.71 Å from the Ga. Those two atoms are 3.17 Å apart.", "relaxation_energy_eV": {"HSE06": 2.67, "DD-r²SCAN": 2.92, "HISS": 2.91, "r²SCAN": 2.62}, "phonon_energy_meV": {"HSE06": 52, "DD-r²SCAN": 53, "HISS": 52, "r²SCAN": 52}, "Huang_Rhys_factor": {"HSE06": 48.0, "DD-r²SCAN": 51.0, "HISS": 52.0, "r²SCAN": 46.0}}, {"charge": -1, "net_spin_μB": 0, "structure_in_HSE06": "One C lies between the sites, with 3 O at 1.47 to 1.48 Å and 1 Al at 2.09 Å. One Ga lies on a 6-fold site of Al, with 6 O at 1.79 to 2.19 Å. A 6-fold site of Al is empty, 1.45 Å from the C and 2.66 Å from the Ga. Those two atoms are 3.30 Å apart.", "relaxation_energy_eV": {"HSE06": 2.56, "DD-r²SCAN": 2.75, "HISS": 2.73, "r²SCAN": 2.52}, "phonon_energy_meV": {"HSE06": 69, "DD-r²SCAN": 71, "HISS": 70, "r²SCAN": 69}, "Huang_Rhys_factor": {"HSE06": 35.0, "DD-r²SCAN": 37.0, "HISS": 37.0, "r²SCAN": 34.0}}], "electron_capture": {"reaction": "C_Al–Ga_Al(0) + e⁻ → C_Al–Ga_Al(-1)", "centre": "neutral", "energy_released_eV": {"HSE06": 3.1, "DD-r²SCAN": 3.9, "HISS": 3.67, "r²SCAN": 2.91}, "barrier_on_the_curves_eV": {"HSE06": 0.05, "r²SCAN": 0.03}, "Marcus's_barrier_eV": {"HSE06": 0.02, "DD-r²SCAN": 0.1, "HISS": 0.06, "r²SCAN": 0.01}, "emitted_light_eV": {"HSE06": 0.54, "DD-r²SCAN": 1.15, "HISS": 0.94, "r²SCAN": 0.4}, "its_width_at_0_K_eV": {"DD-r²SCAN": 0.81}, "absorbed_light_that_frees_the_carrier_eV": {"HSE06": 5.77, "DD-r²SCAN": 6.82, "HISS": 6.58, "r²SCAN": 5.54}, "doubts_on_the_cross_section": "With the coupling at C_Al–Ga_Al(0) instead, HSE06 gives 1.6e-15 cm².", "direct_multiphonon_cross_section_at_300_K_cm²": {"HSE06": 3.2e-14, "DD-r²SCAN": 1.1e-15, "HISS": 4.7e-15, "r²SCAN": 5.2e-14}, "its_range_among_the_hybrids_in_decades": 1.5, "in_HSE06": {"coupling_eV_per_u½Å": 0.12, "coupling_taken_at": "C_Al–Ga_Al(-1)", "Sommerfeld_factor_at_300_K": 1.0, "coefficient_at_300_K_cm³_per_s": 6e-07, "cross_section_cm²": {"150 K": 3.9e-14, "450 K": 3e-14}, "its_activation_energy_near_300_K_eV": 0.0}}, "hole_capture": {"reaction": "C_Al–Ga_Al(-1) + h⁺ → C_Al–Ga_Al(0)", "centre": "attractive", "energy_released_eV": {"HSE06": 5.01, "DD-r²SCAN": 6.25, "HISS": 5.78, "r²SCAN": 4.24}, "barrier_rests_on_an_extended_curve_in": "r²SCAN", "Marcus's_barrier_eV": {"HSE06": 0.55, "DD-r²SCAN": 1.03, "HISS": 0.77, "r²SCAN": 0.27}, "emitted_light_eV": {"HSE06": 2.34, "DD-r²SCAN": 3.33, "HISS": 2.87, "r²SCAN": 1.61}, "its_width_at_0_K_eV": {"HSE06": 0.92, "DD-r²SCAN": 0.97, "HISS": 0.97, "r²SCAN": 0.88}, "absorbed_light_that_frees_the_carrier_eV": {"HSE06": 7.57, "DD-r²SCAN": 9.0, "HISS": 8.51, "r²SCAN": 6.75}, "doubts_on_the_cross_section": "With the coupling at C_Al–Ga_Al(-1) instead, HSE06 gives 7.1e-20 cm². An attractive centre often captures much faster through its hydrogen-like states.", "direct_multiphonon_cross_section_at_300_K_cm²": {"HSE06": 2.4e-22, "DD-r²SCAN": "under 1e-24", "HISS": 4.1e-24, "r²SCAN": 8.5e-20}, "in_HSE06": {"coupling_eV_per_u½Å": 0.001, "coupling_taken_at": "C_Al–Ga_Al(0)", "Sommerfeld_factor_at_300_K": 15.0, "coefficient_at_300_K_cm³_per_s": 1.9e-15, "cross_section_cm²": {"150 K": 2.5e-22, "450 K": 4.9e-22}, "its_activation_energy_near_300_K_eV": 0.02}}, "agreement_between_methods": {"the_level_lies": {"in the gap's upper half": "HSE06, DD-r²SCAN, HISS and r²SCAN"}, "the_lower_barrier_on_the_curves_is": {"the electron's": "HSE06, DD-r²SCAN, HISS and r²SCAN"}, "the_electron's_capture_is": {"inverted": "HSE06, DD-r²SCAN, HISS and r²SCAN"}, "the_hole's_capture_is": {"inverted": "HSE06, DD-r²SCAN, HISS and r²SCAN"}, "range_of_λ_among_the_hybrids_as_percent_of_its_mean": 8}, "atoms_in_HSE06": {"orbital_that_takes_the_carrier": "By Löwdin's projections at x = 0.5 and one k-point, which can make like atoms differ, it has 56% on C1 (mostly p), 6% on O1 (mostly p), 6% on O3 (mostly p), 6% on O2 (mostly p) and 5% on Al1 (mostly p), and 1% on the half of the atoms that is furthest from the defect.", "bonds_and_near_distances_that_change_most_Å_from_0_to_-1": ["Al1–C1 2.735 → 2.088", "O14–Al1 1.959 → 2.192", "Al1–O13 1.959 → 2.187", "Al1–O12 1.959 → 2.186", "O3–C1 1.386 → 1.483", "O2–C1 1.385 → 1.480"], "columns": "atom | place at x = 0, in Å from the defect's middle | move to x = 1, in Å | moments at x = 0 and 1, in μB | Bader charges likewise", "nearest_atoms": ["C1 | 0.02 -0.89 0.96 | 0.00 0.00 0.32 | 0.53 0.00 | 1.64 0.85", "Ga1 | -0.03 1.77 -0.78 | 0.00 -0.05 0.04 | 0.01 0.00 | 2.04 2.04", "O1 | 0.66 0.31 0.76 | 0.00 0.04 0.06 | 0.09 0.00 | -1.39 -1.39", "O2 | 0.74 -2.05 0.73 | 0.04 -0.01 0.07 | 0.09 0.00 | -1.43 -1.43", "O3 | -1.35 -0.93 0.73 | -0.03 -0.02 0.06 | 0.09 0.00 | -1.43 -1.43", "O4 | -0.79 0.39 -1.65 | -0.01 -0.01 -0.01 | 0.00 0.00 | -1.56 -1.56", "O5 | 1.72 1.96 -1.50 | -0.01 0.00 0.00 | 0.00 0.00 | -1.61 -1.62", "O6 | -0.94 3.29 -1.52 | 0.01 -0.02 0.00 | 0.00 0.00 | -1.62 -1.63", "O7 | -1.45 1.87 0.70 | -0.01 0.01 -0.01 | 0.00 0.00 | -1.65 -1.65", "O8 | 1.56 -0.88 -1.63 | -0.01 0.01 0.00 | 0.00 0.00 | -1.70 -1.71", "O9 | 0.76 3.06 0.71 | 0.00 0.02 0.01 | 0.00 0.00 | -1.66 -1.66", "O10 | -0.76 -2.23 -1.64 | 0.01 0.00 0.00 | 0.00 0.00 | -1.70 -1.71", "O11 | -0.74 -2.39 2.88 | -0.06 -0.11 0.04 | 0.02 0.00 | -1.72 -1.73", "Al1 | 0.02 -0.88 3.69 | 0.00 0.00 -0.33 | 0.03 0.00 | 2.59 2.57", "O12 | 0.75 -2.14 5.00 | 0.01 -0.01 -0.02 | 0.00 0.00 | -1.72 -1.72", "O13 | -1.44 -0.88 5.00 | -0.01 -0.01 -0.02 | 0.00 0.00 | -1.72 -1.72", "O14 | 0.75 0.38 5.00 | 0.00 0.02 -0.02 | 0.00 0.00 | -1.72 -1.72"]}, "curves_in_HSE06": {"columns": "x | Q in u½Å | the cell's energy in eV above its own minimum, of C_Al–Ga_Al(0) | of C_Al–Ga_Al(-1). Brackets mark a point that the curve leaves out, as one charge's electrons are changing their state there or before it, and a dash one that wasn't obtained.", "points": ["-1.20 | -3.04 | 2.620 | (6.639)", "-0.87 | -2.20 | 1.391 | 5.197", "-0.55 | -1.40 | 0.584 | 4.019", "-0.26 | -0.65 | 0.130 | 3.006", "0.00 | 0.00 | 0.000 | 2.166", "0.25 | 0.63 | 0.132 | 1.384", "0.50 | 1.27 | 0.541 | 0.698", "0.75 | 1.90 | 1.245 | 0.198", "1.00 | 2.53 | 2.273 | 0.000", "1.22 | 3.08 | 3.470 | 0.195", "1.37 | 3.48 | 4.528 | 0.635", "1.53 | 3.88 | (5.780) | 1.444", "1.68 | 4.26 | – | 2.655"]}, "host_crystal": {"primitive_cell_Å": ["-4.7596 0.0000 0.0000", "2.3798 -4.1219 0.0000", "-2.3798 1.3740 4.3321"], "supercell_matrix": [[-2, -3, -1], [0, 2, -1], [3, 0, -1]], "nearest_image_Å": 12.7, "means_over_directions_in_r²SCAN": {"optical_permittivity": 3.1, "static_permittivity": 10.1, "mean_longitudinal_optical_phonon_meV": 108}, "masses_of_one_band_and_valley_in_HSE06": {"electron": {"density_of_states": 0.38, "harmonic_mean": 0.38}, "hole": {"density_of_states": 2.1, "harmonic_mean": 0.9}}}, "notes_on_the_results": {"notes_with_values_in_HSE06_unless_they_name_another_method": ["In C_Al–Ga_Al(0), C has left its site.", "C_Al–Ga_Al(0) is never the lowest charge (a negative U), by at least 0.01 eV: +1 and -1 are equal at 4.77 eV from the valence band's edge.", "This C_Al–Ga_Al(-1) lies 0.25 eV above the lowest that was found at that charge, and so is metastable. The level between the two charges' lowest states is at 4.76 eV from the valence band's edge.", "In C_Al–Ga_Al(-1), C has left its site."]}, "run_times": ["HSE06 relaxation and search for lower electronic states in our DFT code, 4 runs (190 atoms): 20 to 24 s each on one H100.", "HSE06 in our DFT code: both charges' relaxations, the points of both curves, and the searches for lower electronic states (190 atoms): 178 s on one H100.", "HSE06 relaxation of the perfect supercell, and band edges in the primitive cell, in our DFT code (190 atoms): 22 s on one H200.", "HSE06 electron–phonon couplings with the band edges in our DFT code (190 atoms): 110 s on one H100.", "DD-r²SCAN in our DFT code: both charges' relaxations, the points of both curves, and the searches for lower electronic states (190 atoms): 324 s on one H100.", "DD-r²SCAN relaxation of the perfect supercell, and band edges in the primitive cell, in our DFT code (190 atoms): 14 s on one H200.", "HISS in our DFT code: both charges' relaxations, the points of both curves, and the searches for lower electronic states (190 atoms): 306 s on one H100.", "HISS relaxation of the perfect supercell, and band edges in the primitive cell, in our DFT code (190 atoms): 28 s on one H200.", "r²SCAN in our DFT code: both charges' relaxations, the points of both curves, and the searches for lower electronic states (190 atoms): 773 s on 32 vCPUs (AMD EPYC 9755).", "r²SCAN relaxation of the perfect supercell, and band edges in the primitive cell, in our DFT code (190 atoms): 12 s on 32 vCPUs (AMD EPYC)."]}